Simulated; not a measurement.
{"formula": "CaFeF6", "space_group": "P-1", "property": "magnetic ground state among collinear orders", "method": {"name": "r²SCAN+U (U = 2.5 eV on Fe)", "program": "dft", "known_error": "On oxides and halides with a U in our tests, it told rightly whether a magnet has a net moment or is an antiferromagnet in 158 of 184, missed measured ordered moments by 0.3 μB on average, and gave an order to 10 of 11 that really have none. Its competing phases and elements may have used one too. Put on one zero, their energies agreed within 0.13 meV per atom in nine of ten, but about one magnetic run in fifty ended in another state."}, "notes": ["The moments are spins alone, and a site's is that within a sphere whose radius is about 0.4 of its atom's shortest bond.", "A label such as F1 counts that element's sites, in the structure's order.", "In our tests on five chlorides and bromides, the gap in r²SCAN with a U was up to 1.5 eV too narrow. We have tested no fluoride, whose gap may be several eV too narrow.", "With a U, an order of the d orbitals can distort a crystal far more than it really does."], "caution": "Some of these results are doubtful; see the notes after them.", "structure": {"cell": {"a": 4.872, "b": 5.281, "c": 5.384, "alpha": 66.87, "beta": 67.22, "gamma": 63.71}, "sites": [["Ca", "1a", 0, 0, 0], ["Fe", "1h", 0.5, 0.5, 0.5], ["F", "2i", 0.1433, 0.7197, 0.7141], ["F", "2i", 0.2763, 0.5595, 0.2782], ["F", "2i", 0.4076, 0.1536, 0.7355]], "relaxed_in": "r²SCAN+U (U = 2.5 eV on Fe)", "starting_structure": "a calculated one from the Materials Project"}, "values": {"magnetic_order": "ferromagnetic", "kind_of_order_is_decided_in_this_method": false, "net_moment_μB_per_formula_unit": 4.0, "magnetisation_T": 0.42, "site_moments_μB": {"Fe": 3.29, "F1": 0.06, "F3": 0.11}, "list_of_orders": [{"order": "spins opposed in none of the Fe–Fe pairs at 4.87 Å, all at 5.28 Å and all at 5.38 Å", "energy_meV_per_magnetic_atom": -0.1}, {"order": "spins opposed in all of the Fe–Fe pairs at 4.87 Å, all at 5.28 Å and none at 5.38 Å", "energy_meV_per_magnetic_atom": -0.1}, {"order": "parallel spins", "energy_meV_per_magnetic_atom": 0}, {"order": "spins opposed in none of the Fe–Fe pairs at 4.87 Å, all at 5.28 Å and half at 5.38 Å", "energy_meV_per_magnetic_atom": 0.1}]}, "ground_state": {"method": "r²SCAN+U", "program": "dft", "energy_above_hull_meV_per_atom": 30}, "notes_on_the_results": {"notes": ["By their coarse meshes of k-points, the list's energies can be several meV off.", "The lowest orders that were compared lie within 1 meV per magnetic atom of each other, so in this method the crystal would order only below about 10 K, if at all, unless other pairs of spins couple more strongly.", "The crystal's relaxation began in space group R-3 with 8 atoms in the primitive cell, and didn't keep that symmetry.", "The crystal lies 30 meV per atom above another structure of this formula, one from our own calculations in space group C2/c.", "The magnetic order is undecided, since the lowest states are too close to rank with confidence. One of them has opposed spins and no net moment, and the values are for another.", "No state is clearly lower than this one, of those found from 13 collinear starts. The list's distances and energies, per Fe, are from rougher runs with fewer k-points, on the structure relaxed from parallel spins. With the full k-points, and relaxed only where that promised a gain, the best other state lies 0.1 meV per Fe lower. That is so slight that parallel spins are shown by convention. In the rougher runs, an opposed order at +0.1 meV per Fe has a gap in r²SCAN+U that is 0.13 eV wider than parallel spins'. The list leaves out further states, from +0.2 up.", "The electrons with a U may settle in several states, and this is the lowest that a search found in this cell. The orbitals with a U have less symmetry than the starting structure, and the atoms were free to follow."]}}